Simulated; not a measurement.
{"formula": "NiRh2In3", "space_group": "P-3m1", "property": "orbital make-up of the electronic states", "method": {"name": "r²SCAN, with Löwdin's projections of the states", "program": "our DFT code", "known_error": "In our tests on 61 crystals, our DFT code and VASP agreed within 0.05 eV on a centre and 1 point on a share nine times in ten, but another choice of orbitals often changes a share by 10 to 60% of itself, and typically moves a centre by 0.1 eV, or by 0.3 for an early metal's d and 0.7 for a metal's p."}, "notes": ["Our DFT code projects the states on free atoms' orbitals, made orthogonal by Löwdin's method, and our own script averages over energy, so counts and shares are approximate.", "A shell's centre is the mean energy of the middle 80% of its filled states, over all its element's atoms, and its marks are the means around their 10% and 90% points. Its count includes its share of the bonds, so a formally empty shell has one too.", "Energies are from the Fermi level, and states are counted down to −12 eV, or −17 for In 5s and In 5p. A shell may have gaps between its marks, so its centre is a mean and needn't be a level. Weight in a distant band can pull a mark far out, and the centre too.", "Densities of states are of both spins, and are converged to about 5%, except beside narrow peaks and in dips. Those at the Fermi level are averaged over about 0.1 eV, so beside a steep edge they take in its tail.", "The rest of the states lies in shells that aren't named, such as most elements' outer s, or in no orbital, as between the atoms. Most metals' empty p shells aren't projected on, so their neighbours' counts and shares take in part of that weight.", "These states are calculated without spin–orbit coupling, which would split In 5p."], "structure": {"cell": {"a": 4.496, "c": 11.037}, "sites": [["Ni", "2d", "1/3", "2/3", 0.1682], ["Rh", "1a", 0, 0, 0], ["Rh", "1b", 0, 0, 0.5], ["Rh", "2d", "1/3", "2/3", 0.6675], ["In", "2c", 0, 0, 0.2466], ["In", "2d", "1/3", "2/3", 0.4142], ["In", "2d", "1/3", "2/3", 0.9177]], "relaxed_in": "r²SCAN", "starting_structure": "a calculated one from the Alexandria database"}, "values": {"filled_shells": {"Ni 3d": {"electrons_per_atom": 9.0, "centre_eV": -1.68, "lower_mark_eV": -2.9, "upper_mark_eV": -0.9}, "Rh 4d": {"electrons_per_atom": 8.5, "centre_eV": -2.5, "lower_mark_eV": -4.5, "upper_mark_eV": -1.1}, "In 5s": {"electrons_per_atom": 1.0, "centre_eV": -6.91, "lower_mark_eV": -9.4, "upper_mark_eV": -4.2}, "In 5p": {"electrons_per_atom": 2.1, "centre_eV": -4.16, "lower_mark_eV": -8.0, "upper_mark_eV": -1.3}}, "states_at_the_fermi_level_per_eV_per_atom": 0.5, "mean_states_per_eV_per_atom_in_ranges_from_the_fermi_level": {"−1.5 to 0 eV": 0.91, "−0.3 to 0 eV": 0.71, "0 to 0.3 eV": 0.51, "0 to 1.5 eV": 0.37}, "shares_at_the_fermi_level_percent": {"Rh 4d": 44, "Ni 3d": 24, "In 5p": 23, "In 5s": 3, "the rest": 6}, "states_at_the_fermi_level_per_eV_per_atom_of_its_element": {"Ni 3d": 0.73, "Rh 4d": 0.66, "In 5s": 0.025, "In 5p": 0.23}}, "ground_state": {"method": "r²SCAN", "program": "our DFT code", "energy_above_hull_meV_per_atom": 62, "magnetic_order": "none"}, "notes_on_the_results": {"notes": ["Within 1.5 eV of the Fermi level the density of states, per eV and atom and averaged over about 0.1 eV, is highest (3.07) at −1.45 eV. It stays above half of that from −2.38 to −1.23 eV, which reaches beyond those 1.5 eV. Within 1.5 eV of the Fermi level it is lowest (0.25) at −0.55 eV."]}, "run_times": {"this_property": ["Our DFT code, r²SCAN single point with density of states (12 atoms, 324 k-points, 1,734-point k-mesh for the density of states): 25 s on 16 vCPUs (AMD EPYC)."]}}